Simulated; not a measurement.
{"formula": "YbIrSi", "space_group": "Pnma", "property": "relaxed structure and formation energy", "method": {"name": "r²SCAN", "program": "our DFT code", "known_error": "On alloys and other crystals with few anions or none in our tests, it missed measured formation enthalpies by 0.05 eV per atom and volumes by 1.5% on average."}, "notes": ["A learned potential took the relaxation's first steps, and DFT finished it. No distortion of lower symmetry was looked for, except any that an order of spins or orbitals brings, so the crystal may be unstable against one.", "The values with spin–orbit coupling rest on a further run, with no atom moved and the spins started along c. All the others leave it out. In our tests on six compounds, our DFT code and VASP differed by 0.01 eV per atom on average in the coupling's effect on the formation energy.", "The hull is built from a list of measured and predicted phases of these elements, in the same method. Most of those were relaxed by a learned potential and then loosely by DFT, which in a few left the potential's cell as it was.", "In our tests the cohesive energies of 22 transition metals missed by 0.4 eV per atom on average, and a compound carries its elements' errors in proportion.", "The states at the Fermi level are averaged over about 0.1 eV.", "The formation energy is relative to fcc Yb, fcc Ir and diamond Si.", "r²SCAN binds trivalent Yb too weakly, by about 0.6 eV for each Yb atom beyond its usual error, and divalent YbCl₂ by 0.4, in our tests against measurement. It also puts Yb's filled 4f levels too high, which narrows the gap of a compound of divalent Yb or closes it."], "caution": "Some of these results are doubtful; see the notes after them.", "values": {"formation_energy_eV_per_atom": -1.017, "energy_above_hull_meV_per_atom": 0, "cohesive_energy_eV_per_atom": 5.62, "band_gap_eV": 0.0, "states_at_fermi_level_per_eV_per_atom": 1.54, "unenhanced_sommerfeld_coefficient_mJ_per_K2_per_mol_of_atoms": 3.63, "density_g_per_cm3": 12.48, "volume_Å3_per_atom": 17.44, "magnetic_order": "antiferromagnetic", "kind_of_order_is_decided_in_this_method": false, "net_moment_μB_per_formula_unit": 0.0, "formation_energy_with_spin_orbit_eV_per_atom": -1.041, "band_gap_with_spin_orbit_eV": 0.0, "states_at_fermi_level_with_spin_orbit_per_eV_per_atom": 2.13, "dimensions_of_bonding": 3, "is_polar": false, "nearest_neighbours_Å": {"Ir–Si": 2.45, "Yb–Si": 2.92}, "neighbours": {"Yb": "5 Si (2 at 2.92, 1 at 2.96 and 2 at 3.02 Å), 6 Ir at 2.97 to 3.29 Å and 4 Yb (2 at 3.33 and 2 at 3.61 Å) [1 more Si at 3.39 Å]", "Ir": "4 Si (1 at 2.45, 2 at 2.49 and 1 at 2.52 Å), 6 Yb at 2.97 to 3.29 Å and 2 Ir at 3.15 Å", "Si": "4 Ir (1 at 2.45, 2 at 2.49 and 1 at 2.52 Å) and 5 Yb (2 at 2.92, 1 at 2.96 and 2 at 3.02 Å) [1 more Yb at 3.39 Å]"}, "shortest_distances_of_other_pairs_Å": {"Si–Si": 3.8}, "lowest_mixture_of_other_formulas": [{"formula": "Yb3Ir2Si2", "space_group": "Cmcm", "share_of_atoms": 0.583, "formation_energy_eV_per_atom": -0.923, "structure_is_by_analogy": true}, {"formula": "YbIr2Si2", "space_group": "I4/mmm", "share_of_atoms": 0.417, "formation_energy_eV_per_atom": -1.108, "structure_is_by_analogy": true}], "energy_above_that_mixture_meV_per_atom": -17}, "measured": ["Measured at an unlisted temperature: a = 6.672 Å, b = 4.142 Å and c = 7.428 Å (Mishra et al., Zeitschrift für anorganische und allgemeine Chemie 627, 1787, 2001; COD 1535401). The relaxed volume is 2.0% larger. In the measured cell, the relaxed fractional coordinates put every atom within 0.07 Å of its measured place.", "Measured: volume 17.10 Å³/atom (diffraction)."], "structure": {"cell": {"a": 6.93, "b": 4.216, "c": 7.165}, "sites": [["Yb", "4c", 0.0009, 0.25, 0.1798], ["Ir", "4c", 0.1539, 0.25, 0.5674], ["Si", "4c", 0.3036, 0.25, 0.888]], "relaxed_in": "r²SCAN", "before_relaxation": {"source": "a measured one from the Crystallography Open Database", "space_group": "Pnma", "cell": {"a": 6.672, "b": 4.142, "c": 7.428}, "sites": [["Yb", "4c", 0.0079, 0.25, 0.1864], ["Ir", "4c", 0.1582, 0.25, 0.5626], ["Si", "4c", 0.2945, 0.25, 0.8848]]}}, "notes_on_the_results": {"notes": ["Learned potentials relaxed some other structures of this formula and put them higher, and DFT didn't calculate them. The nearest are in space groups P2_13 and P-62m, and are estimated to lie about 95 and 180 meV per atom higher.", "The relaxed crystal is itself among the listed phases, one from the Materials Project, and the Materials Project or the COD lists a sample in its space group.", "The magnetic order is undecided, since the lowest states are too close to rank with confidence. DFT often gives a metal weak moments that the real one lacks, so this one's may not be real.", "Spin–orbit coupling's change in the states at the Fermi level is so large that it may come from a sharp peak in the density of states, and is then unreliable.", "Spin–orbit coupling takes its largest spin moment from 0.38 to 0.26 μB."]}, "run_times": {"relaxation_and_ground_state": ["Our DFT code, r²SCAN single point, 5 runs (12 atoms): from 17 s (160 k-points, light settings) to 4.5 min (54 k-points, spin-polarised) on 4 vCPUs (AMD EPYC), summing to 13 min.", "Our DFT code, r²SCAN single point, 17 runs (spin-polarised): from 45 s (12 atoms, 160 k-points, light settings) to 26 min (24 atoms, 96 k-points, light settings) on 16 vCPUs (AMD EPYC), summing to 92 min.", "Our DFT code, r²SCAN single point, 4 runs (24 atoms, spin-polarised): from 7.5 min (200 k-points) to 5.0 h (216 k-points) on 32 vCPUs (AMD EPYC), summing to 9.5 h.", "Our DFT code, r²SCAN relaxation, 2 runs (spin-polarised): 4.0 min (24 atoms, 96 k-points, 2 steps) and 4.8 min (12 atoms, 168 k-points, 9 steps) on 16 vCPUs (AMD EPYC).", "Our DFT code, r²SCAN relaxation, 2 runs (24 atoms, spin-polarised, 2 steps): 6.7 min (96 k-points) and 20 min (90 k-points) on 32 vCPUs (AMD EPYC).", "Our DFT code, r²SCAN relaxation, with its SCF unconverged (24 atoms, 90 k-points, spin-polarised): 3.8 min on 16 vCPUs (AMD EPYC).", "Our DFT code, r²SCAN single point, with its SCF unconverged (24 atoms, 216 k-points, spin-polarised): 11 min on 16 vCPUs (AMD EPYC).", "Our DFT code, r²SCAN single point with band energies (24 atoms, 216 k-points, bands at 180 k-points, spin-polarised): 7.4 min on 16 vCPUs (AMD EPYC).", "Our DFT code, r²SCAN single point with density of states (24 atoms, 54 k-points, 432-point k-mesh for the density of states, spin-polarised): 2.2 min on 16 vCPUs (AMD EPYC).", "Our DFT code, r²SCAN+SOC single point with density of states, with its SCF unconverged (24 atoms, 54 k-points, 432-point k-mesh for the density of states): 46 min on 16 vCPUs (AMD EPYC).", "Our DFT code, r²SCAN+SOC single point with density of states (24 atoms, 54 k-points, 432-point k-mesh for the density of states): 36 min on 32 vCPUs (AMD EPYC).", "Together these used 385 vCPU-hours."]}}